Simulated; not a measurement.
{"formula": "La3ScO6", "space_group": "R-3", "property": "relaxed structure and formation energy", "method": {"name": "r²SCAN", "program": "dft", "known_error": "On oxides and halides in our tests, it missed measured formation enthalpies by 0.07 eV per atom and volumes by 1% on average. Its competing phases and elements may have used any of our builds. Put on one zero, their energies agreed within 0.13 meV per atom in nine of ten, but about one magnetic run in fifty ended in another state."}, "notes": ["A learned potential took the relaxation's first steps, and DFT finished it. No distortion of lower symmetry was looked for, except any that an order of spins or orbitals brings, so the crystal may be unstable against one.", "The hull is built from a list of measured and predicted phases of these elements, in the same method. Most of those were relaxed by a learned potential and then loosely by DFT, which in a few left the potential's cell as it was.", "In our tests the cohesive energies of 22 transition metals missed by 0.4 eV per atom on average, and a compound carries its elements' errors in proportion.", "A label such as Sc1 counts that element's sites, in the structure's order.", "The formation energy is relative to double hcp La, hcp Sc (ferromagnetic in r²SCAN, unlike the real metal; the moments lower that metal by about 40 meV per Sc atom) and O₂ molecules.", "The relaxed crystal is itself among the listed phases, one from the Materials Project.", "The gap in r²SCAN is typically 20 to 30% too narrow, by our tests."], "caution": "Some of these results are doubtful; see the notes after them.", "values": {"formation_energy_eV_per_atom": -3.714, "energy_above_hull_meV_per_atom": 44, "cohesive_energy_eV_per_atom": 7.0, "band_gap_eV": 4.52, "gap_is_direct": true, "least_direct_gap_eV": 4.52, "density_g_per_cm3": 5.61, "volume_Å3_per_atom": 16.52, "magnetic_order": "none", "dimensions_of_bonding": 3, "is_polar": false, "nearest_neighbours_Å": {"Sc–O": 2.14, "La–O": 2.38}, "neighbours": {"La": "6 O at 2.38 to 2.50 Å", "Sc1": "6 O at 2.14 Å [ScO₆ octahedron, angles 87 to 93°]", "Sc2": "6 O at 2.18 Å [ScO₆ octahedron, angles 82 to 98°]", "O1": "1 Sc at 2.14 Å and 3 La (1 at 2.42, 1 at 2.43 and 1 at 2.44 Å)", "O2": "1 Sc at 2.18 Å and 3 La (1 at 2.38, 1 at 2.45 and 1 at 2.50 Å)"}, "shortest_distances_of_other_pairs_Å": {"La–Sc": 3.42, "La–La": 3.67}, "lowest_mixture_of_other_formulas": [{"formula": "La2O3", "space_group": "P-3m1", "share_of_atoms": 0.5, "formation_energy_eV_per_atom": -3.683, "structure_is_from": "the Materials Project"}, {"formula": "LaScO3", "space_group": "Pnma", "share_of_atoms": 0.5, "formation_energy_eV_per_atom": -3.833, "structure_is_from": "the Materials Project"}], "energy_above_that_mixture_meV_per_atom": 44}, "structure": {"cell": {"a": 10.007, "c": 11.429}, "sites": [["La", "18f", 0.0406, 0.2668, 0.2045], ["Sc", "3a", 0, 0, 0], ["Sc", "3b", 0, 0, 0.5], ["O", "18f", 0.0272, 0.1815, 0.8865], ["O", "18f", 0.0308, 0.2025, 0.4056]], "relaxed_in": "r²SCAN", "before_relaxation": {"source": "a calculated one from the Materials Project", "space_group": "R-3", "cell": {"a": 10.022, "c": 11.544}, "sites": [["La", "18f", 0.0402, 0.2663, 0.206], ["Sc", "3a", 0, 0, 0], ["Sc", "3b", 0, 0, 0.5], ["O", "18f", 0.0272, 0.1816, 0.8851], ["O", "18f", 0.0301, 0.2033, 0.4057]]}}, "notes_on_the_results": {"notes": ["Through its 6 O, La shares edges with 4 La and 2 Sc, and corners with 4 La (La–O–La 116 to 125°) and 2 Sc. Through its 6 O, each Sc shares edges with 6 La, and corners with 6 La.", "Learned potentials relaxed some other structures of this formula and put them higher, and DFT didn't calculate them, so one may still be lower. The nearest is in space group Cmc2_1, and is estimated to lie about 25 meV per atom higher.", "No moments survive from a start with parallel spins.", "The band gap is direct, at Γ."]}, "run_times": {"relaxation_and_ground_state": ["r²SCAN single point, 2 runs (20 atoms): 15 s (128 k-points) and 16 s (32 k-points, spin-polarised) on 4 vCPUs.", "r²SCAN relaxation (20 atoms, 32 k-points, 5 steps): 21 s on 4 vCPUs (Intel Xeon Platinum 8259CL).", "r²SCAN single point with band energies, 2 runs (20 atoms, 32 k-points): 7 s (bands at 3 k-points) and 20 s (bands at 32 k-points) on 4 vCPUs (Intel Xeon 6975P-C).", "Together these used 5.3 vCPU-minutes."]}}